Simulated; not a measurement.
{"formula": "Sr2MnPd3As4", "space_group": "P-4m2", "property": "relaxed structure and formation energy", "method": {"name": "r²SCAN", "program": "dft", "known_error": "On magnetic metals in our tests, it missed measured formation enthalpies by 0.08 eV per atom and volumes by 2% on average. Its competing phases and elements may have used any of our builds. Put on one zero, their energies agreed within 0.13 meV per atom in nine of ten, but about one magnetic run in fifty ended in another state."}, "notes": ["A learned potential took the relaxation's first steps, and DFT finished it. No distortion of lower symmetry was looked for, except any that an order of spins or orbitals brings, so the crystal may be unstable against one.", "The hull is built from a list of measured and predicted phases of these elements, in the same method. Most of those were relaxed by a learned potential and then loosely by DFT, which in a few left the potential's cell as it was.", "In our tests the cohesive energies of 22 transition metals missed by 0.4 eV per atom on average, and a compound carries its elements' errors in proportion.", "The states at the Fermi level are averaged over about 0.1 eV.", "A label such as Pd1 counts that element's sites, in the structure's order.", "Our list of phases has no other structure of this formula, so none was compared.", "r²SCAN can give a metal moments that are too large, or that the real one lacks, and can choose the wrong order."], "values": {"formation_energy_eV_per_atom": -0.842, "energy_above_hull_meV_per_atom": 20, "cohesive_energy_eV_per_atom": 3.9, "band_gap_eV": 0.0, "states_at_fermi_level_per_eV_per_atom": 0.31, "unenhanced_sommerfeld_coefficient_mJ_per_K2_per_mol_of_atoms": 0.73, "density_g_per_cm3": 6.99, "volume_Å3_per_atom": 20.17, "magnetic_order": "antiferromagnetic", "kind_of_order_is_decided_in_this_method": true, "net_moment_μB_per_formula_unit": 0.0, "dimensions_of_bonding": 3, "is_polar": false, "nearest_neighbours_Å": {"Pd–As": 2.53, "Mn–As": 2.61, "Sr–As": 3.35}, "neighbours": {"Sr": "8 As (4 at 3.35 and 4 at 3.36 Å) and 6 Pd (4 at 3.37 and 2 at 3.46 Å)", "Mn": "4 As at 2.61 Å and 4 Pd at 3.12 Å [MnAs₄ tetrahedron, angles 107 to 115°]", "Pd1": "4 As at 2.61 Å and 4 Mn at 3.12 Å [PdAs₄ tetrahedron, angles 107 to 115°]", "Pd2": "5 As (4 at 2.53 and 1 at 2.56 Å) [distorted PdAs₅ square pyramid]", "As1 and As2": "4 Pd at 2.53 Å and 4 Sr at 3.35 Å", "As3": "3 Pd (1 at 2.56 and 2 at 2.61 Å), 2 Mn at 2.61 Å and 4 Sr at 3.36 Å"}, "shortest_distances_of_other_pairs_Å": {"Sr–Mn": 3.46, "Pd–Pd": 3.98}, "lowest_mixture_of_other_formulas": [{"formula": "Sr2Pd3As3", "space_group": "Immm", "share_of_atoms": 0.436, "formation_energy_eV_per_atom": -0.951, "structure_is_by_analogy": true}, {"formula": "SrMn2As2", "space_group": "P-3m1", "share_of_atoms": 0.25, "formation_energy_eV_per_atom": -0.929, "structure_is_from": "the Materials Project"}, {"formula": "SrPd3As2", "space_group": "C2/m", "share_of_atoms": 0.164, "formation_energy_eV_per_atom": -0.784, "structure_is_from": "Alexandria"}, {"formula": "SrPd4As6", "space_group": "C2/c", "share_of_atoms": 0.15, "formation_energy_eV_per_atom": -0.581, "structure_is_by_analogy": true}], "energy_above_that_mixture_meV_per_atom": 20}, "structure": {"cell": {"a": 4.406, "c": 10.39}, "sites": [["Sr", "2g", 0, 0.5, 0.257], ["Mn", "1a", 0, 0, 0], ["Pd", "1b", 0.5, 0.5, 0], ["Pd", "2g", 0, 0.5, 0.6188], ["As", "1c", 0.5, 0.5, 0.5], ["As", "1d", 0, 0, 0.5], ["As", "2g", 0, 0.5, 0.8651]], "relaxed_in": "r²SCAN", "before_relaxation": {"source": "a calculated one from the Alexandria database", "space_group": "P-4m2", "cell": {"a": 4.377, "c": 10.637}, "sites": [["Sr", "2g", 0, 0.5, 0.2524], ["Mn", "1a", 0, 0, 0], ["Pd", "1b", 0.5, 0.5, 0], ["Pd", "2g", 0, 0.5, 0.6265], ["As", "1c", 0.5, 0.5, 0.5], ["As", "1d", 0, 0, 0.5], ["As", "2g", 0, 0.5, 0.868]]}}, "notes_on_the_results": {"notes": ["Through its 8 As, Sr shares faces with 4 Sr and 5 Pd, edges with 4 Sr, 2 Mn and 2 Pd, and corners with 4 Sr, 4 Mn and 8 Pd. Through its 4 As, Mn shares edges with 4 Sr and 4 Pd, and corners with 8 Sr, 4 Mn (Mn–As–Mn 115°) and 4 Pd. Through its 4 As, Pd1 shares edges with 4 Sr and 4 Mn, and corners with 8 Sr and 8 Pd (Pd–As–Pd 115 to 122°). Through its 5 As, Pd2 shares faces with 5 Sr, edges with 4 Pd, and corners with 4 Sr, 2 Mn and 6 Pd (Pd–As–Pd 121 to 122°).", "The formation energy is relative to fcc Sr (ferromagnetic in r²SCAN, unlike the real metal; the moments lower that metal by about 8 meV per Sr atom), antiferromagnetic δ-Mn (lower in r²SCAN than its usual form), fcc Pd (ferromagnetic in r²SCAN, unlike the real metal; the moments lower that metal by about 10 meV per Pd atom) and black As (not its usual form)."]}, "run_times": {"relaxation_and_ground_state": ["The learned potential PET-OMat, first guess at the structure, which DFT may not use (10 atoms): 11 s on 4 vCPUs (AMD EPYC).", "r²SCAN single point, 2 runs (10 atoms, spin-polarised): 16 s (64 k-points) and 27 s (256 k-points, light settings) on 4 vCPUs (AMD EPYC).", "r²SCAN single point, 8 runs (spin-polarised): from 21 s (10 atoms, 432 k-points) to 33 s (20 atoms, 128 k-points, light settings) on 16 vCPUs (AMD EPYC), summing to 3.5 min.", "r²SCAN relaxation (10 atoms, 196 k-points, spin-polarised, 5 steps): 20 s on 16 vCPUs (AMD EPYC).", "r²SCAN single point with band energies (20 atoms, 256 k-points, bands at 70 k-points, spin-polarised): 69 s on 16 vCPUs (AMD EPYC).", "Together these used 83 vCPU-minutes."]}}